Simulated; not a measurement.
{"formula": "C8H8CoN4O2S2", "space_group": "P2_1/c", "property": "band gap and magnetic moments under pressure", "method": {"name": "r²SCAN+rVV10, from cells of slightly less and more volume with the shape and atoms relaxed, at 0 K", "program": "dft", "known_error": "In our tests of r²SCAN on nine mostly stiff crystals without moments, the gap's dE/d ln V was on average 1.0 eV from the measured one and its dE/dP 7 meV per GPa, though a soft crystal's error per GPa can be many times that, and those tests say nothing of a magnet's slopes."}, "notes": ["Its molecules, chains or layers are only weakly bound to one another, so the modulus, and any slope per GPa, is rough.", "The remaining notes are on the crystal's structure and ground state.", "Without a U, the gap in r²SCAN+rVV10 of a compound with moments on an open d shell can be several times too narrow.", "r²SCAN+rVV10 can choose the wrong magnetic order, or give one to a crystal that really has none."], "caution": "Some of these results are doubtful; see the notes after them.", "values": {"gap_slope_with_pressure_meV_per_GPa": -16.0, "gap_slope_with_log_volume_eV": 0.27, "least_direct_gap_slope_with_log_volume_eV": 0.27, "log_moment_slope_with_log_volume": -0.03, "hydrostatic_bulk_modulus_GPa": 17.1}, "structure": {"cell": {"a": 5.693, "b": 14.158, "c": 6.802, "beta": 96.58}, "sites": [["Co", "2a", 0, 0, 0], ["C", "4e", 0.2151, 0.1662, 0.4506], ["C", "4e", 0.366, 0.0813, 0.4741], ["C", "4e", 0.4094, 0.5821, 0.9277], ["C", "4e", 0.4809, 0.1091, 0.0147], ["O", "4e", 0.0665, 0.5066, 0.804], ["N", "4e", 0.2781, 0.5026, 0.8996], ["N", "4e", 0.2875, 0.0792, 0.9905], ["H", "4e", 0.05, 0.1527, 0.5128], ["H", "4e", 0.1694, 0.1834, 0.2946], ["H", "4e", 0.3068, 0.2257, 0.5257], ["H", "4e", 0.3288, 0.646, 0.865], ["S", "4e", 0.2509, 0.6507, 0.4529]], "relaxed_in": "r²SCAN+rVV10", "starting_structure": "a measured one from the Crystallography Open Database"}, "ground_state": {"method": "r²SCAN+rVV10", "program": "dft", "energy_above_hull_meV_per_atom": 371, "band_gap_eV": 1.41, "magnetic_order": "antiferromagnetic"}, "notes_on_the_results": {"notes": ["With 2% less and more volume (steps of 0.02 in ln V), and the shape and atoms relaxed, in the same magnetic order, the pressure changes by +0.37 and −0.31 GPa, which is a bulk modulus of 17.1 GPa. Each 1% of volume changes a by 0.11%, b by 0.47% and c by 0.46%, and the angles too.", "The r²SCAN+rVV10 gap changes by −6 meV when squeezed and by +5 meV when stretched, so dE/d ln V is 0.27 eV and dE/dP is −16.0 meV per GPa.", "The gap stays direct, so the least direct gap has nearly the same slope.", "The integral of the spin density's size, which is 0.13 μB per atom, changes by +0.07% when squeezed and by −0.07% when stretched, so d ln m/d ln V is −0.03.", "A slope of under 1 eV in the volume is within the method's error, so even its sign is unsure."]}, "run_times": {"this_property": ["r²SCAN+rVV10 relaxation in a fixed cell, 9 runs (100 atoms, 40 k-points, spin-polarised): from 3.2 min (3 steps) to 8.4 min (8 steps) on 16 vCPUs (AMD EPYC), summing to 55 min.", "r²SCAN+rVV10 single point with band energies, 3 runs (100 atoms, 40 k-points, bands at 27 k-points, spin-polarised): 2.7 to 2.9 min each on 16 vCPUs (AMD EPYC), summing to 8.3 min.", "Together these used 17 vCPU-hours."]}}